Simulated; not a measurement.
{"formula": "SrAg2GeSeS3", "space_group": "P1", "property": "Pockels effect", "method": {"name": "r²SCAN perturbation theory for χ⁽²⁾, the Raman tensors, the Born charges and the vibrations at Γ, in a clamped cell at 0 K and at low optical frequency", "program": "The DFT code, with our own scripts for combining those by Veithen, Gonze and Ghosez's formula", "known_error": "In our tests on three crystals whose gaps in r²SCAN are under 1.5 eV, CdSe's r was 0.9 times the measured one, GaAs's 1.4 times, and CuCl's had the wrong sign."}, "notes": ["r is in Voigt's notation, with x along a and y in the plane of a and b. Symmetry gives the entries that aren't listed, and all change sign in the inverted crystal.", "Each largest value is over all polarisations of the light and directions of the field. The field's sense, which isn't given, is the one that makes r positive, and its parts' signs follow that.", "A field E changes the refractive index n by −n³rE/2.", "The electrons' and the ions' parts are given for the six largest entries only.", "The remaining notes are on the crystal's structure and ground state.", "r²SCAN puts Cu's and Ag's filled d levels too high, so such a compound's gap is typically 0.6 to 1.1 eV too narrow, and can close."], "structure": {"cell": {"a": 6.221, "b": 6.255, "c": 6.255, "alpha": 111.7, "beta": 113.12, "gamma": 103.1}, "sites": [["Ag", "1a", 0, 0, 0], ["Ag", "1a", 0.4048, 0.375, -0.0014], ["Sr", "1a", 0.205, 0.6921, 0.4932], ["Ge", "1a", 0.718, 0.2068, 0.5087], ["Se", "1a", 0.354, 0.8391, 0.1128], ["S", "1a", 0.0684, 0.1817, 0.5084], ["S", "1a", 0.6867, 0.5501, 0.4977], ["S", "1a", 0.7314, 0.22, 0.8741]], "relaxed_in": "r²SCAN", "starting_structure": "a calculated one from the Open Quantum Materials Database"}, "values": {"largest_r_pm_per_V": 4.83, "largest_n3r_pm_per_V": 75.6, "largest_n3r_over_the_permittivity_along_the_field_pm_per_V": 5.36, "of_the_largest_r": {"light_polarised": "at θ = 44° from z and φ = 48° from x", "field": "at θ = 26° from z and φ = 98° from x", "electrons_part_pm_per_V": 0.96, "ions_part_pm_per_V": 3.87, "clamped_permittivity_along_the_field": 16.5, "vibrations_that_give_most": [{"frequency_cm-1": 51, "part_pm_per_V": 0.93, "kinetic_energy": "60% on Ag, 14% on Sr and 11% on S"}, {"frequency_cm-1": 46, "part_pm_per_V": 0.76, "kinetic_energy": "56% on Ag, 18% on Se and 16% on Sr"}, {"frequency_cm-1": 251, "part_pm_per_V": 0.71, "kinetic_energy": "74% on S, 14% on Ag and 11% on Ge"}]}, "of_the_largest_n3r_over_the_permittivity": {"light_polarised": "at θ = 35° from z and φ = −122° from x", "field": "along c", "refractive_index": 2.507, "r_pm_per_V": 4.19, "electrons_part_pm_per_V": 1.09, "ions_part_pm_per_V": 3.11, "clamped_permittivity_along_the_field": 12.4, "vibrations_that_give_most": [{"frequency_cm-1": 46, "part_pm_per_V": 1.24, "kinetic_energy": "56% on Ag, 18% on Se and 16% on Sr"}, {"frequency_cm-1": 251, "part_pm_per_V": 0.89, "kinetic_energy": "74% on S, 14% on Ag and 11% on Ge"}]}, "r_pm_per_V": {"r43": 3.64, "r11": -2.58, "r53": 2.57, "r22": -2.0, "r21": 1.77, "r62": 1.65, "r32": 1.64, "r31": 1.32, "r51": -0.67, "r52": 0.62, "r42": 0.61, "r41": -0.47, "r13": -0.46, "r12": 0.44, "r61": -0.14, "r23": 0.13, "r63": 0.12, "r33": -0.11}, "electrons_parts_pm_per_V": {"r43": 0.87, "r11": -1.12, "r53": 0.42, "r22": -0.66, "r21": 0.47, "r62": 0.41}, "ions_parts_pm_per_V": {"r43": 2.77, "r11": -1.46, "r53": 2.15, "r22": -1.34, "r21": 1.3, "r62": 1.24}, "refractive_indices_for_light_polarised": {"at θ = 86° from z and φ = −133° from x": 2.369, "at θ = 52° from z and φ = 134° from x": 2.548, "at θ = 39° from z and φ = −38° from x": 2.629}}, "ground_state": {"method": "r²SCAN", "program": "dft", "energy_above_hull_meV_per_atom": 5, "magnetic_order": "none"}, "notes_on_the_results": {"notes": ["The electrons' response keeps r²SCAN's own gap, which is about 0.7 eV on its k-mesh, though a mesh can miss the band edges. The cell is clamped, as above its acoustic resonances, so the part that a piezoelectric strain adds is left out.", "The product n³r is largest for about the same light and field as r."]}, "run_times": {"this_property": ["r²SCAN DFPT Raman tensors and χ⁽²⁾ with their ground state (8 atoms, 4×4×4 k-mesh, 9×9×9 k-mesh for the density and further k-points of its own for the field's response): 16 min on 16 vCPUs (AMD EPYC).", "r²SCAN DFPT Γ-point phonons, permittivity and Born charges with their ground state (8 atoms, 5×5×5 k-mesh, 7×7×7 k-mesh for the density and further k-points of its own for the field's response): 4.5 min on 16 vCPUs (Intel Xeon).", "Together these used 5.4 vCPU-hours."]}}